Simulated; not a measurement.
{"formula": "Pd3Cu3B", "space_group": "Fd-3m", "property": "Bader charges", "method": {"name": "r²SCAN, with Bader's analysis of the density", "program": "our DFT code", "known_error": "In our tests on over 100 crystals, our DFT code's and VASP's mean charges of an element differed by 0.01 e in the median, and by about 0.3 e at most, in perchlorates, where our DFT code's match a calculation with all the electrons."}, "notes": ["A Bader charge is not an oxidation state: in a salt it's usually smaller, and in an alloy it also counts how the atoms share the space.", "Our own script averages the atoms' charges, and gives any maximum of the density on a bond between two like atoms of a non-metal or metalloid to those atoms.", "Electrons between the atoms, as in an electride, count as an atom's unless the density has a maximum there."], "values": {"mean_charges_e": {"Pd": -0.17, "Cu": 0.11, "B": 0.2}, "mean_basin_volumes_Å3": {"Pd": 15.5, "Cu": 11.0, "B": 6.6}}, "structure": {"origin_choice": 2, "cell": {"a": 11.136}, "sites": [["Pd", "48f", 0.4279, 0.125, 0.125], ["Cu", "16c", 0, 0, 0], ["Cu", "32e", 0.2068, 0.2068, 0.2068], ["B", "16d", 0.5, 0.5, 0.5]], "relaxed_in": "r²SCAN", "starting_structure": "a measured one from the Crystallography Open Database"}, "ground_state": {"method": "r²SCAN", "program": "our DFT code", "energy_above_hull_meV_per_atom": 0, "magnetic_order": "none"}, "run_times": {"this_property": ["Our DFT code, r²SCAN single point with Bader charges (28 atoms, 7×7×7 k-mesh): 29 s on 16 vCPUs (AMD EPYC)."]}}